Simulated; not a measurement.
{"formula": "Hf7ZrO16", "space_group": "I-4m2", "property": "large polarons", "method": {"name": "r²SCAN, by Fröhlich's model and Feynman's solution of it, from the band masses, the Born charges and the vibrations at Γ", "program": "dft", "known_error": "In our tests on six simple semiconductors and halides, the electrons' coupling lay within 20% of the value that follows from measurements in five (listed by Devreese, arXiv:cond-mat/0004497) and was half of it in CuCl (whose measured phonon we took from memory), and holes, edges of d or f bands and compounds of Pb, Bi or Po weren't tested."}, "notes": ["Spin–orbit coupling is left out. Where an edge is made of the levels of Hf, other than s levels, it can change that carrier's mass severalfold, and the other values change with the mass.", "Masses are in electron masses, at the polar phonons' energy from each band edge, and α is the Fröhlich coupling. The model leaves out short-range forces, which can trap a carrier whatever its α.", "The remaining notes are on the crystal's structure and ground state.", "The gap in r²SCAN is typically 20 to 30% too narrow, by our tests."], "values": {"electron_frohlich_coupling": 3.46, "electron_polaron_binding_meV": 215, "electron_polaron_mass_m_e": 3.0, "hole_frohlich_coupling": null, "hole_polaron_binding_meV": null, "hole_polaron_mass_m_e": null, "mean_longitudinal_polar_phonon_meV": 59}, "structure": {"cell": {"a": 7.16, "c": 10.412}, "sites": [["Hf", "2a", 0, 0, 0], ["Hf", "4f", 0, 0.5, 0.0005], ["Hf", "8h", 0.2501, 0.7501, 0.25], ["Zr", "2b", 0, 0, 0.5], ["O", "8i", 0.2484, 0, 0.152], ["O", "8i", 0.2504, 0, 0.9021], ["O", "8i", 0.2503, 0, 0.6521], ["O", "8i", 0.2515, 0, 0.4013]], "relaxed_in": "r²SCAN", "starting_structure": "an ordered model of a disordered alloy, made by putting other elements into a structure from the Materials Project or the Crystallography Open Database and relaxing it with the learned potential PET-OMat"}, "ground_state": {"method": "r²SCAN", "program": "dft", "energy_above_hull_meV_per_atom": 45, "magnetic_order": "none"}, "notes_on_the_results": {"notes": ["ε∞ is 4.77 and ε₀ is 105, and 1/ε∞ − 1/ε₀, as a mean over directions, is 0.197. The longitudinal polar modes that screen most lie between 23 and 90 meV. One mean stands for them only roughly.", "Electrons: the conductivity mass is 1.3, and α uses ⟨√m⟩² = 1.2, over 2 bands. Summed over the polar modes, α is 3.46, and with a mean phonon of 59 meV the length √(ħ/2mω) is 7.3 Å. The polaron is bound by 215 meV, and its mass is 3.0. The bands' mixing, which is left out, would make the polaron heavier. Another valley, 0.12 eV further from the gap, is left out.", "Holes: the conductivity mass is 1.5, and α uses ⟨√m⟩² = 1.6, over 4 bands. Summed over the polar modes, α is 4.00, and with a mean phonon of 59 meV the length √(ħ/2mω) is 6.3 Å. The polaron is bound by 251 meV, and its mass is 4.6. With the band's anisotropy, the coupling adds to the polaron's mass, to first order, as α = 4.81 would in a round band. The bands' mixing, which is left out, would make the polaron heavier. By direction and band, the masses run from about 0.74 to 7.8 or more, so one mass stands for them only roughly. The conductivity mass and the polaron's mass are unsure, since they depend on how the band is interpolated and averaged between the calculated directions. The band is no ellipsoid, and by a rough estimate its warping could change the polaron's mass by a tenth to a fifth. None of these numbers for the holes counts as a value, since in r²SCAN another valley, or a flat stretch of the band, lies within 0.05 eV of their edge, and the model leaves that out.", "Each band within 0.12 eV of an edge is calculated out to 0.4 Å⁻¹ from it, and interpolated smoothly between the calculated directions. The conductivity mass is from the carriers' mean squared speed in those bands, by Boltzmann's weights. Their kT is set to two fifths of the phonons' energy, so that a parabolic band's current would be carried at that energy.", "For the coupling and the range of masses, a band is taken as a parabola in each direction, which understates α and the polaron's mass where it flattens further out. Where it doesn't reach the phonons' energy, the parabola is fitted where it comes nearest to that, and is rough. In the coupling, a split-off band counts by its Boltzmann factor at 300 K, or is left out if it's over 0.04 eV away and flat in some direction. A polaron's mass is the conductivity mass times the factor that Feynman's whole solution gives for the ellipsoid that best fits its band."]}, "run_times": {"this_property": ["r²SCAN DFPT Γ-point phonons, permittivity and Born charges with their ground state (24 atoms, 75 k-points, 75-point k-mesh for the density and further k-points of its own for the field's response): 4.7 min on 4 vCPUs (AMD EPYC 9R45).", "r²SCAN single point with band energies, 2 runs (24 atoms, 75 k-points, bands at 49 k-points): 17 to 19 s each on 16 vCPUs (AMD EPYC).", "r²SCAN single point with band energies, 4 runs (24 atoms, 75 k-points): from 20 s (bands at 3 k-points) to 31 s (bands at 12 k-points) on 4 vCPUs (AMD EPYC), summing to 1.8 min.", "Together these used 36 vCPU-minutes."]}}